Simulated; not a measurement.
{"material": "amorphous SiO₂/largely crystalline HfO₂ with an oxide layer of 75% Zr and 25% Na", "family": "dipole layers between amorphous silica and largely crystalline hafnia", "design": {"dopant": "Zr", "codopant": "Na", "share": 25}, "added_cations_1e14_per_cm2": {"Na": 1.81, "Zr": 5.44}, "method": "Learned potentials made this structure. NEP89 quenched the two films, and PET-MAD relaxed them, and then, with every mass set to 25 u, melted the middle of the stack at 5000 K, held it at 3200 K for 4.5 ps, cooled it to 1400 K in 9 ps and then to 100 K, and relaxed it. r²SCAN at 500 eV (PAW, Γ point, dipole correction) then relaxed it for up to 12 steps, towards 0.12 eV/Å. Atoms tagged 0 stayed where the potentials put them, and those tagged 2 moved as one body. The undoped stacks' and crystalline oxides' values were calculated beforehand in the DFT code, with the same PAW files. A threshold shift is the vacuum step of a blank, which is the same stack with a layer of HfO₂, less this stack's.", "check_against_measurements": "This method missed its check: for six elements, differences between mean shifts were 0.32 V off, where 0.25 was allowed and predicting no change gives 0.44. That supports a large change's direction, and not its size. The other quantities are unchecked. No measured shift was compared for Na. No measured shift was compared for Zr.", "limits": "There is no silicon channel, gate metal or fixed charge, and the layer was put at the interface by hand. The potentials have no explicit long-range electrostatics. PET-MAD's energies favour large dipoles more than r²SCAN's do, so it probably exaggerates differences between layers. The slab's free faces can set its gap. The melt's height is fixed by an assumed volume for each oxide, which the added thickness mostly repeats.", "note": "This is one small glass. Its step scatters from glass to glass by 0.6 to 1.2 V, depending on the layer, so only the mean of many is a prediction. A state's shares are as the DFT code divides it among the atoms, and another division would give other shares.", "zero_of_the_shifts": "The blank only adds HfO₂ to HfO₂, which should shift nothing, yet its vacuum step lies 0.26 ± 0.05 V from that of the stack with no layer, for an unknown cause. So the zero of these shifts is unsure by about that much, and those from the blank were mostly more negative than the measured ones.", "threshold_shift_of_all_cells_V": {"mean": -0.462, "standard_error": 0.076, "cells": 128, "mean_from_the_stack_with_no_layer": -0.198}, "r2SCAN": {"vacuum_step_hafnia_less_silica_eV": -1.709, "slab_gap_eV": 3.48, "highest_filled_state_shares": {"Si": 0.04, "O": 0.94, "Hf": 0.0, "Na": 0.02, "Zr": 0.0}, "lowest_empty_state_shares": {"Si": 0.0, "O": 0.4, "Hf": 0.6, "Na": 0.0, "Zr": 0.0}, "threshold_shift_V": 0.468, "largest_force_left_eV_per_angstrom": 0.119, "dopants": {"Na": {"effective_coordination_number": 4.22, "oxygen_bond_angstrom": 2.348, "share_of_its_oxygens_on_Si": 1.0, "share_of_its_oxygens_on_Hf": 0.0}, "Zr": {"effective_coordination_number": 4.9, "oxygen_bond_angstrom": 2.041, "share_of_its_oxygens_on_Si": 0.55, "share_of_its_oxygens_on_Hf": 0.36}}, "Si_O_Si_bridges": 40, "oxygens_on_one_Si": 16, "O_O_bonds": 0}, "structure_from_the_learned_potentials": {"cell_angstrom": [10.5, 10.5, 29.0], "elements": "Si Si O O O O Si Si O Si Si Si O O Si O O O O O Si Si Si O Si Si O O Si Si O Si O O O O O Si Si O O O O O O O O O O O Si O Si O O O Si O O O Si O O O O O O O O Si Si O O O O O Hf Hf Hf O O O Hf O O O O O Hf O Hf O Hf O O O O Hf O O Hf O Hf Hf Hf O O Hf Hf O Hf O O O O O Hf O O O O O Hf Hf Hf O Hf O Hf O O O O O O Hf O O O O O Hf O Hf O Na O Zr Zr Zr O O Zr O O O Na Zr Zr O O O O O O", "tags": "111011101000100000101010100111110001000011100110010010100101111001100101112111111212122221212121122212221112112222121112212121122211112222221121111111111111111111111", "positions_angstrom": [[0.194, 0.114, 11.251], [8.881, 1.929, 9.404], [2.058, 5.988, 9.831], [2.651, 1.291, 7.306], [4.86, 10.263, 13.327], [6.574, 0.336, 11.565], [3.675, 9.159, 12.799], [8.625, 1.405, 6.196], [7.372, 0.535, 14.082], [2.862, 2.906, 7.236], [1.826, 6.92, 8.589], [10.411, 3.842, 6.147], [2.245, 9.545, 13.381], [6.499, 3.457, 7.47], [7.624, 4.631, 7.514], [4.256, 3.054, 6.315], [7.015, 5.874, 6.69], [8.949, 10.359, 5.774], [4.252, 7.77, 13.297], [7.37, 8.236, 5.648], [6.329, 0.938, 10.098], [3.783, 0.12, 7.343], [3.868, 2.941, 10.043], [3.461, 9.398, 6.312], [6.505, 10.162, 13.018], [7.291, 8.768, 8.854], [8.755, 1.414, 7.84], [8.682, 4.597, 18.447], [0.939, 3.82, 14.739], [8.473, 4.588, 10.5], [1.685, 5.083, 15.424], [5.806, 4.053, 12.094], [2.096, 7.242, 5.443], [6.136, 8.044, 7.964], [7.091, 1.838, 5.71], [0.619, 1.259, 12.442], [9.135, 4.276, 7.059], [0.604, 6.722, 5.93], [6.324, 7.329, 6.501], [3.176, 3.6, 8.695], [1.413, 3.7, 13.122], [9.676, 0.792, 10.2], [4.82, 1.597, 9.923], [7.843, 4.937, 9.078], [9.776, 2.42, 5.565], [7.624, 8.067, 10.28], [1.614, 8.453, 9.18], [1.421, 3.504, 6.73], [3.222, 7.095, 7.766], [9.515, 3.346, 10.036], [3.409, 7.758, 6.288], [8.639, 8.682, 7.895], [7.293, 0.644, 15.737], [4.869, 7.239, 5.779], [3.575, 8.966, 11.152], [10.0, 7.893, 5.665], [8.78, 8.806, 6.247], [1.644, 0.07, 10.507], [7.026, 10.352, 9.102], [9.307, 5.832, 11.122], [1.906, 2.318, 12.423], [7.346, 4.137, 11.593], [2.552, 2.681, 10.997], [5.224, 0.85, 7.119], [3.758, 9.966, 8.804], [2.93, 1.622, 13.443], [4.824, 4.02, 10.76], [0.204, 5.249, 5.31], [0.657, 6.54, 7.548], [2.644, 9.466, 9.887], [5.748, 2.313, 6.598], [7.344, 2.159, 9.87], [4.575, 6.239, 15.599], [3.893, 2.27, 18.936], [7.866, 2.531, 23.685], [10.491, 9.874, 15.316], [7.518, 6.073, 17.624], [4.919, 4.196, 19.38], [4.879, 7.847, 19.429], [3.781, 2.978, 15.967], [3.295, 7.462, 18.257], [2.616, 6.036, 23.678], [10.315, 7.921, 19.532], [10.308, 2.534, 23.628], [1.499, 0.8, 18.036], [7.868, 6.03, 23.68], [2.61, 9.535, 23.682], [10.262, 7.787, 21.671], [9.013, 7.783, 23.257], [6.726, 0.779, 18.406], [6.426, 9.531, 22.157], [1.094, 2.551, 20.114], [9.014, 0.78, 23.26], [2.906, 0.078, 16.024], [7.539, 4.278, 21.868], [7.83, 9.779, 16.447], [0.533, 8.488, 17.759], [3.76, 0.782, 23.258], [5.012, 0.781, 21.673], [7.541, 0.779, 21.872], [2.453, 2.64, 17.448], [5.013, 7.78, 21.671], [3.76, 7.784, 23.255], [3.762, 4.283, 23.259], [0.15, 0.788, 19.542], [2.15, 7.858, 15.993], [0.611, 6.055, 19.919], [1.177, 6.036, 22.152], [7.548, 9.342, 18.368], [5.716, 6.028, 19.933], [6.426, 6.03, 22.156], [7.54, 7.782, 21.87], [5.012, 4.281, 21.674], [10.264, 0.782, 21.672], [1.132, 9.485, 20.075], [10.309, 6.035, 23.625], [3.022, 6.054, 16.623], [7.654, 6.29, 13.163], [3.921, 9.808, 18.929], [2.29, 7.786, 21.863], [2.291, 0.785, 21.866], [6.203, 9.41, 20.036], [6.425, 2.528, 22.158], [7.6, 2.694, 18.189], [1.174, 9.536, 22.152], [8.486, 7.456, 18.863], [5.107, 0.808, 19.567], [10.304, 9.536, 23.627], [1.177, 2.534, 22.154], [2.615, 2.535, 23.683], [6.252, 2.647, 20.008], [9.248, 2.246, 19.195], [9.18, 9.861, 19.358], [6.273, 4.297, 17.907], [5.051, 9.531, 23.625], [9.013, 4.279, 23.255], [5.057, 2.531, 23.631], [5.059, 6.035, 23.631], [7.862, 9.531, 23.69], [2.291, 4.284, 21.868], [3.44, 4.679, 18.132], [10.429, 4.145, 19.409], [10.263, 4.28, 21.669], [2.403, 9.359, 17.604], [9.847, 4.024, 14.625], [0.837, 4.732, 10.984], [6.986, 8.623, 13.075], [5.787, 6.748, 14.072], [0.174, 7.976, 15.686], [8.847, 5.708, 14.65], [9.972, 7.223, 13.894], [1.234, 2.381, 15.475], [1.506, 0.407, 14.675], [7.976, 1.99, 16.362], [5.563, 2.869, 13.168], [0.958, 3.856, 17.806], [3.902, 6.421, 11.042], [4.616, 1.867, 14.637], [8.673, 7.67, 11.96], [9.995, 9.28, 11.81], [5.687, 0.826, 15.917], [9.317, 6.612, 16.467], [7.078, 5.871, 15.653], [5.239, 5.401, 12.763], [6.191, 7.753, 17.909]]}, "structure_after_r2SCAN": {"cell_angstrom": [10.5, 10.5, 29.0], "elements": "Si Si O O O O Si Si O Si Si Si O O Si O O O O O Si Si Si O Si Si O O Si Si O Si O O O O O Si Si O O O O O O O O O O O Si O Si O O O Si O O O Si O O O O O O O O Si Si O O O O O Hf Hf Hf O O O Hf O O O O O Hf O Hf O Hf O O O O Hf O O Hf O Hf Hf Hf O O Hf Hf O Hf O O O O O Hf O O O O O Hf Hf Hf O Hf O Hf O O O O O O Hf O O O O O Hf O Hf O Na O Zr Zr Zr O O Zr O O O Na Zr Zr O O O O O O", "tags": "111011101000100000101010100111110001000011100110010010100101111001100101112111111212122221212121122212221112112222121112212121122211112222221121111111111111111111111", "positions_angstrom": [[0.165, 0.092, 11.211], [8.852, 1.912, 9.402], [2.05, 5.994, 9.833], [2.651, 1.291, 7.306], [4.795, 10.2, 13.317], [6.463, 0.283, 11.515], [3.612, 9.116, 12.754], [8.625, 1.405, 6.196], [7.336, 0.544, 13.963], [2.862, 2.906, 7.236], [1.826, 6.92, 8.589], [10.411, 3.842, 6.147], [2.174, 9.532, 13.296], [6.499, 3.457, 7.47], [7.624, 4.631, 7.514], [4.256, 3.054, 6.315], [7.015, 5.874, 6.69], [8.949, 10.359, 5.774], [4.155, 7.697, 13.214], [7.37, 8.236, 5.648], [6.293, 0.928, 10.066], [3.783, 0.12, 7.343], [3.857, 2.931, 10.022], [3.461, 9.398, 6.312], [6.432, 10.133, 12.969], [7.291, 8.768, 8.854], [8.755, 1.414, 7.84], [8.605, 4.664, 18.286], [0.907, 3.853, 14.591], [8.445, 4.563, 10.503], [1.667, 5.12, 15.246], [5.781, 4.0, 12.102], [2.096, 7.242, 5.443], [6.136, 8.044, 7.964], [7.091, 1.838, 5.71], [0.57, 1.261, 12.386], [9.135, 4.276, 7.059], [0.604, 6.722, 5.93], [6.324, 7.329, 6.501], [3.176, 3.6, 8.695], [1.392, 3.71, 12.99], [9.64, 0.759, 10.171], [4.797, 1.596, 9.863], [7.843, 4.937, 9.078], [9.776, 2.42, 5.565], [7.598, 8.052, 10.268], [1.595, 8.457, 9.146], [1.421, 3.504, 6.73], [3.222, 7.095, 7.766], [9.486, 3.322, 10.043], [3.409, 7.758, 6.288], [8.639, 8.682, 7.895], [7.28, 0.672, 15.605], [4.869, 7.239, 5.779], [3.554, 8.955, 11.112], [10.0, 7.893, 5.665], [8.78, 8.806, 6.247], [1.617, 0.06, 10.475], [7.026, 10.352, 9.102], [9.296, 5.799, 11.118], [1.869, 2.308, 12.33], [7.316, 4.112, 11.591], [2.509, 2.642, 10.906], [5.224, 0.85, 7.119], [3.758, 9.966, 8.804], [2.896, 1.609, 13.333], [4.794, 3.997, 10.776], [0.204, 5.249, 5.31], [0.657, 6.54, 7.548], [2.626, 9.461, 9.86], [5.748, 2.313, 6.598], [7.318, 2.146, 9.876], [4.555, 6.371, 15.604], [3.858, 2.333, 18.76], [7.818, 2.606, 23.462], [10.416, 9.904, 15.133], [7.422, 6.127, 17.488], [4.871, 4.249, 19.18], [4.835, 7.921, 19.216], [3.753, 2.97, 15.866], [3.208, 7.519, 18.124], [2.568, 6.11, 23.456], [10.268, 7.98, 19.324], [10.26, 2.608, 23.405], [1.439, 0.863, 17.82], [7.82, 6.104, 23.457], [2.562, 9.609, 23.46], [10.214, 7.861, 21.448], [8.965, 7.857, 23.035], [6.731, 0.839, 18.247], [6.378, 9.605, 21.935], [1.068, 2.626, 19.879], [8.966, 0.854, 23.037], [2.892, 0.098, 15.844], [7.491, 4.352, 21.645], [7.872, 9.829, 16.307], [0.47, 8.548, 17.565], [3.712, 0.856, 23.035], [4.964, 0.855, 21.45], [7.493, 0.853, 21.649], [2.383, 2.731, 17.31], [4.964, 7.854, 21.448], [3.712, 7.858, 23.032], [3.714, 4.357, 23.036], [0.103, 0.855, 19.332], [2.083, 7.91, 15.834], [0.576, 6.123, 19.716], [1.128, 6.11, 21.929], [7.523, 9.394, 18.202], [5.718, 6.096, 19.69], [6.378, 6.104, 21.934], [7.492, 7.857, 21.647], [4.964, 4.356, 21.452], [10.215, 0.856, 21.449], [1.113, 9.556, 19.85], [10.261, 6.109, 23.402], [2.937, 6.128, 16.491], [7.588, 6.286, 13.074], [3.91, 9.871, 18.695], [2.242, 7.861, 21.641], [2.243, 0.86, 21.643], [6.154, 9.479, 19.838], [6.377, 2.602, 21.935], [7.559, 2.759, 18.004], [1.126, 9.61, 21.93], [8.43, 7.509, 18.705], [5.08, 0.871, 19.348], [10.256, 9.61, 23.404], [1.129, 2.609, 21.932], [2.567, 2.609, 23.461], [6.215, 2.712, 19.804], [9.215, 2.316, 18.991], [9.148, 9.912, 19.198], [6.201, 4.327, 17.709], [5.003, 9.605, 23.402], [8.965, 4.354, 23.032], [5.009, 2.605, 23.409], [5.011, 6.109, 23.408], [7.813, 9.606, 23.468], [2.243, 4.359, 21.645], [3.358, 4.724, 17.979], [10.368, 4.222, 19.198], [10.215, 4.355, 21.446], [2.351, 9.422, 17.43], [9.814, 4.02, 14.477], [0.798, 4.684, 10.873], [6.926, 8.603, 13.054], [5.747, 6.765, 14.007], [0.105, 8.012, 15.518], [8.787, 5.682, 14.537], [9.924, 7.186, 13.763], [1.212, 2.427, 15.345], [1.439, 0.443, 14.545], [7.947, 2.043, 16.189], [5.544, 2.774, 13.124], [0.882, 3.983, 17.588], [3.832, 6.366, 11.121], [4.553, 1.791, 14.575], [8.662, 7.646, 11.916], [9.976, 9.266, 11.785], [5.675, 0.781, 15.842], [9.229, 6.666, 16.314], [7.016, 5.829, 15.539], [5.198, 5.315, 12.819], [6.139, 7.85, 17.701]]}, "run_times": ["melt and quench of 2 cells with the learned potential PET-MAD, 64 runs (165 atoms): 2,110 to 6,546 s each on 4 vCPUs (AMD EPYC, Intel Xeon).", "r²SCAN relaxation, 128 runs (165 atoms): 109 to 1,124 s each on 16 vCPUs (AMD EPYC, Intel Xeon).", "HSE06 single point, 4 runs (165 atoms): 453 to 757 s each on 16 vCPUs (AMD EPYC)."]}